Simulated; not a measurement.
{"formula": "Rh2AgB", "space_group": "R3m", "property": "Bader charges", "method": {"name": "r²SCAN, with Bader's analysis of the density", "program": "our DFT code", "known_error": "In our tests on over 100 crystals, our DFT code's and VASP's mean charges of an element differed by 0.01 e in the median, and by about 0.3 e at most, in perchlorates, where our DFT code's match a calculation with all the electrons."}, "notes": ["A Bader charge is not an oxidation state: in a salt it's usually smaller, and in an alloy it also counts how the atoms share the space.", "Our own script averages the atoms' charges, and gives any maximum of the density on a bond between two like atoms of a non-metal or metalloid to those atoms.", "Electrons between the atoms, as in an electride, count as an atom's unless the density has a maximum there."], "structure": {"cell": {"a": 2.877, "c": 21.877}, "sites": [["Rh", "3a", 0, 0, 0], ["Rh", "3a", 0, 0, 0.2156], ["Ag", "3a", 0, 0, 0.4416], ["B", "3a", 0, 0, 0.6075]], "relaxed_in": "r²SCAN", "starting_structure": "a calculated one from the Alexandria database"}, "values": {"mean_charges_e": {"Rh": -0.15, "Ag": 0.04, "B": 0.26}, "mean_basin_volumes_Å3": {"Rh": 15.0, "Ag": 16.4, "B": 5.9}}, "ground_state": {"method": "r²SCAN", "program": "our DFT code", "energy_above_hull_meV_per_atom": 82, "magnetic_order": "none"}, "run_times": {"this_property": ["Our DFT code, r²SCAN single point with Bader charges (4 atoms, 4,563 k-points): 74 s on 4 vCPUs (Intel Xeon)."]}}